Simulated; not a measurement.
{"formula": "MgCdO2", "space_group": "Cm", "property": "point defect", "of": {"defect": "Pr on Cd's site", "site": ["Cd", "2a", 0.5074, 0, 0.5137]}, "method": {"name": "r²SCAN supercell at one k-point, searched from several starting structures in PBEsol, relaxed in VASP, given its energies by single points in our DFT code, corrected for its size, and set against HSE06's band edges, with the 4f electrons of Pr held in the core, as many as Pr³⁺ has", "program": "VASP 6.6.1 for the supercells' structures, with our DFT code for their energies, our DFT code for the band edges and the permittivity, and pydefect 0.10.1 for the correction", "known_error": "This sort of defect wasn't checked systematically, but donors' levels deeper than 0.1 eV were 0.4 eV from measured ones on average, and anion vacancies' 0.6 eV; any level at which the 4f shell of Pr gains or loses an electron is missing, and so is any charge that needs one; formation energies were 0.5 eV off for Schottky and Frenkel pairs, nearly all in halides, and a like calculation of neutral oxygen vacancies was 0.8 eV off. All those tests but the oxygen vacancies' had VASP's energies for the supercells, and not our DFT code's. The cells weren't relaxed again in our DFT code, which would usually change the energies only slightly."}, "notes": ["Charges from +1 to −1 were calculated, in a supercell of 72 atoms whose images lie 10.1 Å apart. There, at one mean-value k-point, away from Γ, VASP relaxed eleven defect structures with PBEsol, and then, with r²SCAN, the best at each charge that the defect held. A relaxation stops, often at its first step in the second functional, once it is predicted to gain under 4 meV more in the first or 8 meV in the second, and that gain is counted. One that runs out of steps may have up to 50 meV left. The size correction (after Kumagai and Oba) uses a static permittivity of 7.3 to 8.1 by axis. Of two sites it is on the one that is lowest at a charge of +1, by 0.04 eV in PBEsol. Its other charges were started only there, and on another site its levels may differ.", "The remaining notes are on the crystal's structure and ground state.", "The gap of an oxide of Zn, Cd, In or tetravalent Sn in r²SCAN is often half the real one."], "caution": "Some of these results are doubtful; see the notes after them.", "values": {"host_band_gap_eV": 2.42, "stable_charges": [1, 0], "further_charges_may_be_stable": true, "transition_levels": [{"charges": "+1/0", "above_valence_band_eV": 2.36, "below_conduction_band_eV": 0.06, "kind": "shallow donor"}], "formation_energy_with_fermi_level_at_valence_band_top_eV": {"+1": -1.64, "0": 0.72}, "formation_energy_with_fermi_level_in_mid_gap_eV": -0.43, "growth_for_these_energies": {"favours_the_defect": "most", "chemical_potentials_from_elements_at_0_K_eV": {"Pr": -5.1, "Cd": 0.0}, "in_equilibrium_with": ["the phases into which the crystal would decompose, in its place", "elemental Cd", "solid CdO from the Materials Project", "solid Pr₂O₃ from the Materials Project"]}}, "structure": {"cell": {"a": 11.229, "b": 3.363, "c": 5.952, "beta": 99.67}, "sites": [["Mg", "2a", 0, 0, 0], ["Mg", "2a", 0.2581, 0, 0.7583], ["Cd", "2a", 0.5074, 0, 0.5137], ["Cd", "2a", 0.7488, 0, 0.2342], ["O", "2a", 0.0811, 0, 0.7308], ["O", "2a", 0.3088, 0, 0.4593], ["O", "2a", 0.549, 0, 0.1668], ["O", "2a", 0.8222, 0, 0.9148]], "relaxed_in": "r²SCAN", "starting_structure": "a calculated one from the Alexandria database"}, "ground_state": {"method": "r²SCAN", "program": "our DFT code", "energy_above_hull_meV_per_atom": 121, "magnetic_order": "none"}, "notes_on_the_results": {"notes": ["Aligned by the mean electrostatic potential, HSE06's valence-band top lies 0.72 eV below r²SCAN's, and its conduction-band bottom 0.25 eV above r²SCAN's, whose gap is 1.45 eV with the supercell's settings. Unless it is said below, a deep level stays put while those edges move, so its depth changes by that edge's shift.", "The formation energies and levels are from single points in our DFT code with r²SCAN, at the same k-point, on the structures that VASP relaxed: the perfect cell's and the defect's at a charge of +1. The elements' energies are our DFT code's too, as the chemical potentials are. The structures, the spins, the orbitals that decide which states count and the band masses are VASP's. So are r²SCAN's own gap and band edges above. Our DFT code holds the 4f electrons of Pr in the core too, with an f projector that was set by agreement with VASP.", "The level (+1/0) is shallow: no deeper state of its electron was found by a search that began in PBEsol, and a hydrogen-like model with a calculated band mass of 0.27 free-electron masses binds it by roughly 0.062 eV.", "At a charge of +1, it has 4 O at 2.26 Å, where Cd had 4 O at 2.20 Å.", "The competing phases have Pr only as trivalent, so a real phase with another valence could raise the defect's least cost. These energies put the crystal 121 meV per atom above its competing phases of other formulas, so it is taken as level with them, which narrows the chemical potentials' range or fixes them.", "The 4f electrons of Pr are held in the core, so any band edge, level or trapping that they would bring is left out. At a charge of −1 the extra electrons spread widely from each of the search's usual starting structures that settled in PBEsol, whose conduction band lies too low. So four distorted starting structures were relaxed again at a k-point where that band lies 0.63 eV higher. None gave a settled structure with those electrons localised in the gap. A DX centre isn't ruled out.", "O₂ is taken as no richer than at 1000 K and 1 bar, and all else is at 0 K. With the Fermi level less than 1.64 eV above the valence-band top its energy is below zero, so it would form until it had pushed the Fermi level back. No growth is in equilibrium with so unstable a crystal. Its own atoms' chemical potentials are on average 0.12 eV higher than those that are used, and one element's may be many times that, which would shift the formation energies, but not the levels.", "Only the nearest neighbours are listed, so longer bonds may be left out. HSE06 often makes so wide a gap too narrow, by a few tenths of an eV or, in the widest, by over 2 eV, so levels may lie further from one edge or both than is given, and one just inside the true gap may be missed. The edges' error also passes into the formation energies of charged states, and of those with a shallow or localised carrier.", "The remaining notes are on the crystal's structure and ground state.", "Another structure of this formula, one from OQMD in space group R-3m, lies 62 meV per atom below the crystal."]}, "run_times": {"this_property": ["Our DFT code, r²SCAN single point (8 atoms, 80 k-points): 5 s on 4 vCPUs (AMD EPYC).", "Our DFT code, HSE06 single point (8 atoms, 128 k-points): 41 s on 16 vCPUs (AMD EPYC).", "Our DFT code, r²SCAN single point with band energies (8 atoms, 225 k-points, bands at 4 k-points): 7 s on 4 vCPUs (AMD EPYC).", "Our DFT code, r²SCAN DFPT Γ-point phonons, permittivity and Born charges with their ground state (8 atoms, 216 k-points, further k-points of its own for the field's response): 83 s on 16 vCPUs (AMD EPYC).", "pydefect, finite-size charge corrections, 10 runs: 2 to 3 s each on 4 vCPUs (AMD EPYC), summing to 27 s.", "Our DFT code, r²SCAN single point (72 atoms, 1 k-point, charged cell): 11 s on 16 vCPUs (Intel Xeon).", "Our DFT code, r²SCAN single point (72 atoms, 1 k-point): 53 s on 4 vCPUs (Intel Xeon).", "Its runs, timed or not, include those on the perfect crystal, and any on an element, but not those behind its hull of competing phases."]}}